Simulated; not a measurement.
{"material": "amorphous Hf₀.₆Ga₀.₄O₁.₁N₀.₄₇ on InAs", "family": "amorphous insulators on silicon, germanium and other cubic channels", "design": {"channel": "InAs", "host": "Hf", "guest": "Ga", "share": 0.4, "nitrogen": 0.3}, "what": "one periodic stack of amorphous Hf₀.₆Ga₀.₄O₁.₁N₀.₄₇ and InAs(001), with two interfaces", "formula": "Ga26Hf39In48As40N34O78", "method": "A stack is periodic, with two abrupt interfaces on InAs(001), and has no native oxide, interlayer, hydrogen or fixed charge. Both of the channel's faces end in In. The insulator has just enough extra anions to take the electrons of the faces' cut bonds. The insulator was melted and quenched between the faces by the learned potential PET-MAD, with every mass set to 25 u, under restraints that keep the channel whole, its back bonds free of anions, the anions apart and the film unpolarised. Then r²SCAN relaxed it for up to about eight steps at one k-point, with the channel's inner planes held, and lined up the two sides by the potentials at their atoms. The insulator's edges are medians over 6 cells of the glass alone, which PET-MAD quenched and r²SCAN relaxed. They are from PBE0 with 1/ε∞ of exact exchange, in one snapshot of PET-MAD's zero-point and 300 K vibrations. The channel's edges are HSE06's at r²SCAN's lattice, with the valence edge raised as spin–orbit coupling raises r²SCAN's. The code is our DFT code, but for the channel's lattice and spin–orbit shift and the glass's ε∞, which are VASP's.", "check_against_measurements": {"summary": "This method failed its check, against internal photoemission from one group on 12 channels and photoemission from seven groups on silicon. Between channels, a change in the insulator's conduction edge over the channel's valence edge was 0.68 eV off (root mean square), where 0.5 was allowed and predicting no change gives 0.70. A change of insulator was 0.69 eV off for electrons, against 0.64, and 0.87 for holes, against 0.92. Without silica, both were about twice as far off as predicting no change. Against internal photoemission, the conduction edges of insulators other than silica lay 0.5 eV too low on silicon, on average, and 0.5 eV too high on germanium. Barriers for holes were 0.7 eV too high on average, and Al₂O₃'s and HfO₂'s on silicon 0.9 to 2.3 eV too high. Nine of the alloy channels weren't compared, SiGe among them. The channel's gap, which the barrier for electrons subtracts, is unchecked, as are the density, the permittivity and the bonds.", "properties": {}}, "caveats": ["The potential feels no long-range field, and it sets where the ions near the interface end up, and so the interface's dipole. Melting eight pairs again in r²SCAN moved their mean barriers by up to 0.7 eV, and the standard errors leave that out.", "A stack has a gap if r²SCAN gives it over 0.3 eV at its one k-point. The others are averaged in, and the mean is unsound if they are the majority.", "By our own rule, a cell is partly crystallised if its cations' strongest Bragg peak is over half a perfect crystal's. Glassy ones have 0.15 to 0.4 of it, and some lie between.", "The hybrid's gaps of these glasses can miss those of real films by about 2 eV either way. Silica's is 9.9 eV against a measured 8.9 (Afanas'ev and Stesmans, 2000)."], "this_stack": {"electron_barrier_ev": 2.749, "hole_barrier_ev": 1.339, "r2scan_gap_at_one_k_point_ev": 1.09}, "mean_of_all_stacks": {"electron_barrier_ev": 2.552, "hole_barrier_ev": 1.527, "percent_with_a_gap": 90.0}, "partly_crystallised": false, "strongest_bragg_peak_of_the_cations": 0.174, "mean_atom_of_the_channel_faces": {"bonds_to_insulator_anions": 2.188, "bonds_to_insulator_cations": 0.125, "bonds_along_the_face": 0.0, "share_with_under_four_bonds": 0.062}, "largest_force_left_ev_angstrom": 0.061, "quench_ps": 13.8, "structure_from_learned_potential": {"lattice_angstrom": [[12.219, 0.0, 0.0], [0.0, 12.219, 0.0], [0.0, 0.0, 33.613]], "sites_fractional": [["In", 0.9877, 0.9993, 0.456], ["In", 0.2674, 0.2681, 0.4425], ["In", 0.0549, 0.475, 0.4684], ["In", 0.2593, 0.8263, 0.4586], ["In", 0.4802, 0.9951, 0.4535], ["In", 0.6816, 0.254, 0.4747], ["In", 0.482, 0.4979, 0.4584], ["In", 0.7855, 0.7655, 0.4403], ["As", 0.1209, 0.3784, 0.4044], ["As", 0.3831, 0.1278, 0.4032], ["As", 0.1168, 0.891, 0.4057], ["As", 0.3668, 0.6478, 0.4182], ["As", 0.6158, 0.38, 0.4127], ["As", 0.8514, 0.1362, 0.4201], ["As", 0.6229, 0.8797, 0.41], ["As", 0.8977, 0.6072, 0.4088], ["In", 0.9852, 0.2397, 0.3656], ["In", 0.2507, 0.0033, 0.3611], ["In", 0.9999, 0.7477, 0.3627], ["In", 0.2566, 0.5135, 0.3649], ["In", 0.5076, 0.2573, 0.3616], ["In", 0.752, 0.0077, 0.3654], ["In", 0.4989, 0.7482, 0.3651], ["In", 0.7545, 0.5024, 0.3647], ["As", 0.125, 0.125, 0.3181], ["As", 0.375, 0.375, 0.3181], ["As", 0.125, 0.625, 0.3181], ["As", 0.375, 0.875, 0.3181], ["As", 0.625, 0.125, 0.3181], ["As", 0.875, 0.375, 0.3181], ["As", 0.625, 0.625, 0.3181], ["As", 0.875, 0.875, 0.3181], ["In", 0.0, 0.0, 0.2726], ["In", 0.25, 0.25, 0.2726], ["In", 0.0, 0.5, 0.2726], ["In", 0.25, 0.75, 0.2726], ["In", 0.5, 0.0, 0.2726], ["In", 0.75, 0.25, 0.2726], ["In", 0.5, 0.5, 0.2726], ["In", 0.75, 0.75, 0.2726], ["As", 0.125, 0.375, 0.2272], ["As", 0.375, 0.125, 0.2272], ["As", 0.125, 0.875, 0.2272], ["As", 0.375, 0.625, 0.2272], ["As", 0.625, 0.375, 0.2272], ["As", 0.875, 0.125, 0.2272], ["As", 0.625, 0.875, 0.2272], ["As", 0.875, 0.625, 0.2272], ["In", 0.0, 0.25, 0.1818], ["In", 0.25, 0.0, 0.1818], ["In", 0.0, 0.75, 0.1818], ["In", 0.25, 0.5, 0.1818], ["In", 0.5, 0.25, 0.1818], ["In", 0.75, 0.0, 0.1818], ["In", 0.5, 0.75, 0.1818], ["In", 0.75, 0.5, 0.1818], ["As", 0.125, 0.125, 0.1363], ["As", 0.375, 0.375, 0.1363], ["As", 0.125, 0.625, 0.1363], ["As", 0.375, 0.875, 0.1363], ["As", 0.625, 0.125, 0.1363], ["As", 0.875, 0.375, 0.1363], ["As", 0.625, 0.625, 0.1363], ["As", 0.875, 0.875, 0.1363], ["In", 0.9972, 0.002, 0.0907], ["In", 0.2506, 0.2524, 0.0918], ["In", 0.9996, 0.4969, 0.0893], ["In", 0.2572, 0.7454, 0.0895], ["In", 0.5069, 0.994, 0.0945], ["In", 0.7557, 0.2544, 0.0868], ["In", 0.4964, 0.5048, 0.0884], ["In", 0.7585, 0.7427, 0.0905], ["As", 0.1476, 0.3862, 0.0412], ["As", 0.3704, 0.1064, 0.0523], ["As", 0.1225, 0.8719, 0.0462], ["As", 0.3829, 0.6339, 0.0369], ["As", 0.6221, 0.3854, 0.0396], ["As", 0.8965, 0.1328, 0.0385], ["As", 0.6382, 0.8851, 0.0481], ["As", 0.8557, 0.6006, 0.0436], ["In", 0.0804, 0.2178, 0.9997], ["In", 0.2674, 0.9735, 0.0022], ["In", 0.0154, 0.7082, 0.0148], ["In", 0.2326, 0.5404, 0.9879], ["In", 0.4979, 0.2286, 0.0114], ["In", 0.7438, 0.0201, 0.9999], ["In", 0.5151, 0.7795, 0.9975], ["In", 0.6793, 0.5176, 0.9775], ["O", 0.0709, 0.8553, 0.9091], ["N", 0.3301, 0.9701, 0.4851], ["Ga", 0.4635, 0.8125, 0.8278], ["Hf", 0.0263, 0.2058, 0.54], ["N", 0.5627, 0.2268, 0.8293], ["Hf", 0.0228, 0.0644, 0.7366], ["Hf", 0.5151, 0.1287, 0.5429], ["O", 0.5698, 0.3643, 0.6926], ["Hf", 0.0502, 0.5725, 0.7424], ["Ga", 0.5512, 0.4188, 0.5484], ["N", 0.5806, 0.5318, 0.5103], ["Hf", 0.4385, 0.3865, 0.9244], ["N", 0.7522, 0.44, 0.7536], ["N", 0.9274, 0.0403, 0.8738], ["Hf", 0.2397, 0.0676, 0.5223], ["N", 0.7907, 0.8824, 0.7071], ["O", 0.1543, 0.7466, 0.5015], ["O", 0.5312, 0.8021, 0.5403], ["O", 0.937, 0.5913, 0.5022], ["O", 0.8368, 0.2468, 0.9029], ["O", 0.7884, 0.2135, 0.7275], ["O", 0.9469, 0.0755, 0.6845], ["O", 0.1889, 0.9388, 0.5605], ["Hf", 0.6739, 0.8913, 0.7642], ["Hf", 0.7603, 0.8293, 0.6527], ["N", 0.8079, 0.4757, 0.9388], ["O", 0.8995, 0.6689, 0.732], ["O", 0.7902, 0.8601, 0.8673], ["Hf", 0.821, 0.5701, 0.8864], ["Ga", 0.9023, 0.8188, 0.739], ["O", 0.2815, 0.3178, 0.8011], ["N", 0.0277, 0.2427, 0.759], ["Ga", 0.5905, 0.4382, 0.7443], ["O", 0.7685, 0.4314, 0.8523], ["Hf", 0.8129, 0.3363, 0.5668], ["O", 0.4428, 0.7441, 0.8812], ["N", 0.2762, 0.5572, 0.6397], ["O", 0.9588, 0.8409, 0.5587], ["O", 0.457, 0.2291, 0.6305], ["O", 0.29, 0.4751, 0.9336], ["O", 0.8667, 0.4941, 0.5675], ["Hf", 0.05, 0.6994, 0.9164], ["O", 0.7161, 0.6437, 0.5645], ["N", 0.7717, 0.4596, 0.6578], ["Hf", 0.7043, 0.2763, 0.865], ["O", 0.8269, 0.8441, 0.7876], ["Hf", 0.4756, 0.7841, 0.5951], ["Ga", 0.8228, 0.4894, 0.8022], ["O", 0.4017, 0.6862, 0.7038], ["Hf", 0.2849, 0.3545, 0.5312], ["Hf", 0.7266, 0.7784, 0.9323], ["N", 0.6714, 0.6629, 0.8887], ["Ga", 0.2772, 0.5309, 0.8807], ["N", 0.261, 0.8637, 0.7163], ["N", 0.1047, 0.6407, 0.9688], ["O", 0.1101, 0.6498, 0.6899], ["O", 0.5875, 0.8678, 0.631], ["O", 0.5756, 0.8534, 0.9399], ["Hf", 0.4627, 0.2239, 0.6947], ["O", 0.9854, 0.5948, 0.8722], ["N", 0.4281, 0.4865, 0.8687], ["Ga", 0.9339, 0.1889, 0.8077], ["Ga", 0.3812, 0.5582, 0.5988], ["O", 0.7662, 0.3856, 0.509], ["Hf", 0.0418, 0.4679, 0.5613], ["O", 0.6317, 0.1513, 0.6658], ["O", 0.1661, 0.4383, 0.7452], ["O", 0.1068, 0.9139, 0.8278], ["O", 0.8769, 0.7018, 0.9254], ["O", 0.0014, 0.357, 0.5142], ["O", 0.2067, 0.1191, 0.9718], ["Ga", 0.5982, 0.6817, 0.5237], ["O", 0.7678, 0.9899, 0.636], ["O", 0.1583, 0.1697, 0.578], ["O", 0.1753, 0.4756, 0.8417], ["N", 0.4701, 0.4279, 0.7779], ["Hf", 0.4291, 0.3413, 0.8291], ["O", 0.1434, 0.7898, 0.632], ["N", 0.4219, 0.0234, 0.5907], ["N", 0.6012, 0.7895, 0.8051], ["Ga", 0.2668, 0.0061, 0.6919], ["Hf", 0.4345, 0.896, 0.9128], ["Hf", 0.0332, 0.6709, 0.6285], ["O", 0.1885, 0.3943, 0.5791], ["O", 0.8072, 0.628, 0.8254], ["O", 0.7872, 0.9365, 0.947], ["O", 0.633, 0.0825, 0.582], ["N", 0.1724, 0.4997, 0.5143], ["Hf", 0.665, 0.321, 0.6447], ["Ga", 0.5699, 0.0698, 0.8467], ["O", 0.4806, 0.9514, 0.8567], ["O", 0.6505, 0.0215, 0.803], ["Hf", 0.9017, 0.3381, 0.7359], ["N", 0.2083, 0.0383, 0.6391], ["N", 0.1102, 0.6796, 0.7859], ["Hf", 0.7746, 0.0753, 0.6904], ["O", 0.1758, 0.282, 0.6485], ["O", 0.3445, 0.8165, 0.6301], ["O", 0.7863, 0.2359, 0.812], ["O", 0.2859, 0.9702, 0.903], ["Ga", 0.0344, 0.9685, 0.5583], ["N", 0.6488, 0.4116, 0.5926], ["O", 0.0363, 0.8924, 0.7457], ["O", 0.578, 0.095, 0.4895], ["N", 0.676, 0.0988, 0.887], ["Hf", 0.6747, 0.5697, 0.6144], ["N", 0.1706, 0.113, 0.7148], ["Hf", 0.994, 0.7449, 0.5149], ["Ga", 0.3381, 0.391, 0.7537], ["Ga", 0.7104, 0.7434, 0.8386], ["O", 0.6268, 0.1393, 0.9813], ["O", 0.923, 0.8376, 0.473], ["Ga", 0.8791, 0.3496, 0.9394], ["O", 0.579, 0.2776, 0.529], ["N", 0.3247, 0.3031, 0.7099], ["O", 0.618, 0.5842, 0.7271], ["O", 0.0689, 0.6439, 0.5677], ["O", 0.3361, 0.6714, 0.5623], ["N", 0.9715, 0.4601, 0.7849], ["Ga", 0.5234, 0.6066, 0.8905], ["Hf", 0.0, 0.1812, 0.892], ["O", 0.9752, 0.3154, 0.5862], ["O", 0.5862, 0.2998, 0.9121], ["O", 0.4545, 0.0705, 0.9257], ["N", 0.5178, 0.6286, 0.6119], ["Hf", 0.5397, 0.0322, 0.6328], ["O", 0.1509, 0.1139, 0.8925], ["O", 0.1886, 0.657, 0.8805], ["Hf", 0.1802, 0.8303, 0.7779], ["O", 0.4181, 0.06, 0.6793], ["Ga", 0.5513, 0.6931, 0.6996], ["O", 0.886, 0.7341, 0.6373], ["O", 0.548, 0.831, 0.7251], ["O", 0.3769, 0.8725, 0.9716], ["Hf", 0.3239, 0.1536, 0.6066], ["Ga", 0.183, 0.4365, 0.6329], ["N", 0.9727, 0.0713, 0.5934], ["Hf", 0.7798, 0.5482, 0.5179], ["Ga", 0.3959, 0.8183, 0.7399], ["Ga", 0.9289, 0.417, 0.6519], ["N", 0.3564, 0.1932, 0.5463], ["O", 0.7238, 0.6908, 0.4908], ["N", 0.7917, 0.2355, 0.6189], ["Hf", 0.666, 0.1676, 0.7734], ["N", 0.3445, 0.8152, 0.7928], ["O", 0.3655, 0.3768, 0.4784], ["O", 0.4047, 0.4354, 0.5644], ["N", 0.9228, 0.0503, 0.7868], ["N", 0.0605, 0.0529, 0.5102], ["O", 0.0083, 0.2755, 0.9462], ["Hf", 0.261, 0.7081, 0.6707], ["O", 0.671, 0.6897, 0.9783], ["N", 0.0225, 0.2669, 0.8433], ["Ga", 0.5873, 0.1473, 0.929], ["O", 0.9371, 0.4832, 0.7061], ["O", 0.3944, 0.2634, 0.9617], ["O", 0.6692, 0.0385, 0.7326], ["N", 0.0373, 0.4988, 0.627], ["Ga", 0.2142, 0.6361, 0.5348], ["O", 0.3576, 0.2696, 0.8849], ["Ga", 0.1002, 0.6089, 0.8352], ["Hf", 0.7803, 0.5621, 0.709], ["Ga", 0.7913, 0.0001, 0.8955], ["Hf", 0.0708, 0.1411, 0.6363], ["Hf", 0.16, 0.278, 0.7104], ["Hf", 0.107, 0.3614, 0.8042], ["Hf", 0.9322, 0.9328, 0.827], ["Ga", 0.1464, 0.9582, 0.882], ["O", 0.1881, 0.2304, 0.5001], ["Hf", 0.8046, 0.0972, 0.5899], ["O", 0.6841, 0.6803, 0.6666], ["O", 0.5311, 0.2059, 0.7469], ["O", 0.8452, 0.1869, 0.5389], ["O", 0.9844, 0.2966, 0.6814], ["Ga", 0.2292, 0.9056, 0.6118], ["O", 0.5305, 0.5214, 0.9408], ["Hf", 0.3051, 0.1438, 0.9211]]}, "structure_after_r2scan": {"lattice_angstrom": [[12.219, 0.0, 0.0], [0.0, 12.219, 0.0], [0.0, 0.0, 33.613]], "sites_fractional": [["In", 0.9861, 0.9883, 0.4552], ["In", 0.2612, 0.2603, 0.4443], ["In", 0.0487, 0.4644, 0.4702], ["In", 0.2603, 0.8176, 0.4616], ["In", 0.4768, 0.9899, 0.4538], ["In", 0.6826, 0.2368, 0.4796], ["In", 0.4804, 0.4858, 0.4587], ["In", 0.7812, 0.7582, 0.4417], ["As", 0.1193, 0.375, 0.405], ["As", 0.3799, 0.1248, 0.404], ["As", 0.1202, 0.8819, 0.4067], ["As", 0.3681, 0.6418, 0.419], ["As", 0.62, 0.3674, 0.4151], ["As", 0.8515, 0.1303, 0.4203], ["As", 0.6218, 0.876, 0.4107], ["As", 0.8947, 0.6034, 0.4087], ["In", 0.9837, 0.2373, 0.3663], ["In", 0.2481, 0.0003, 0.362], ["In", 0.9975, 0.7445, 0.3634], ["In", 0.2551, 0.5117, 0.366], ["In", 0.5061, 0.2553, 0.3628], ["In", 0.7503, 0.0052, 0.3659], ["In", 0.4976, 0.7457, 0.3657], ["In", 0.7502, 0.4978, 0.3659], ["As", 0.125, 0.125, 0.3181], ["As", 0.375, 0.375, 0.3181], ["As", 0.125, 0.625, 0.3181], ["As", 0.375, 0.875, 0.3181], ["As", 0.625, 0.125, 0.3181], ["As", 0.875, 0.375, 0.3181], ["As", 0.625, 0.625, 0.3181], ["As", 0.875, 0.875, 0.3181], ["In", 0.0, 0.0, 0.2726], ["In", 0.25, 0.25, 0.2726], ["In", 0.0, 0.5, 0.2726], ["In", 0.25, 0.75, 0.2726], ["In", 0.5, 0.0, 0.2726], ["In", 0.75, 0.25, 0.2726], ["In", 0.5, 0.5, 0.2726], ["In", 0.75, 0.75, 0.2726], ["As", 0.125, 0.375, 0.2272], ["As", 0.375, 0.125, 0.2272], ["As", 0.125, 0.875, 0.2272], ["As", 0.375, 0.625, 0.2272], ["As", 0.625, 0.375, 0.2272], ["As", 0.875, 0.125, 0.2272], ["As", 0.625, 0.875, 0.2272], ["As", 0.875, 0.625, 0.2272], ["In", 0.0, 0.25, 0.1818], ["In", 0.25, 0.0, 0.1818], ["In", 0.0, 0.75, 0.1818], ["In", 0.25, 0.5, 0.1818], ["In", 0.5, 0.25, 0.1818], ["In", 0.75, 0.0, 0.1818], ["In", 0.5, 0.75, 0.1818], ["In", 0.75, 0.5, 0.1818], ["As", 0.125, 0.125, 0.1363], ["As", 0.375, 0.375, 0.1363], ["As", 0.125, 0.625, 0.1363], ["As", 0.375, 0.875, 0.1363], ["As", 0.625, 0.125, 0.1363], ["As", 0.875, 0.375, 0.1363], ["As", 0.625, 0.625, 0.1363], ["As", 0.875, 0.875, 0.1363], ["In", 0.9972, 0.0013, 0.0903], ["In", 0.2518, 0.2508, 0.091], ["In", 0.0, 0.4959, 0.0886], ["In", 0.2565, 0.7447, 0.0888], ["In", 0.5073, 0.9933, 0.0936], ["In", 0.7555, 0.2525, 0.0864], ["In", 0.4965, 0.5026, 0.0877], ["In", 0.7594, 0.741, 0.0902], ["As", 0.1455, 0.382, 0.0406], ["As", 0.3656, 0.1003, 0.0515], ["As", 0.1181, 0.8675, 0.0456], ["As", 0.3799, 0.6291, 0.0367], ["As", 0.6192, 0.3785, 0.0393], ["As", 0.8926, 0.1292, 0.038], ["As", 0.6366, 0.8798, 0.0477], ["As", 0.8513, 0.5954, 0.0433], ["In", 0.0768, 0.2127, 0.9992], ["In", 0.2633, 0.9659, 0.0007], ["In", 0.0099, 0.7034, 0.0137], ["In", 0.2289, 0.5337, 0.987], ["In", 0.4941, 0.2209, 0.0104], ["In", 0.7398, 0.0135, 0.999], ["In", 0.5137, 0.7727, 0.997], ["In", 0.6722, 0.5084, 0.9762], ["O", 0.0631, 0.8436, 0.9081], ["N", 0.3287, 0.9642, 0.4872], ["Ga", 0.4565, 0.7995, 0.8275], ["Hf", 0.0181, 0.1936, 0.5395], ["N", 0.5561, 0.2137, 0.8291], ["Hf", 0.0158, 0.0479, 0.7362], ["Hf", 0.5022, 0.1174, 0.5439], ["O", 0.5627, 0.3472, 0.6933], ["Hf", 0.0421, 0.5588, 0.7425], ["Ga", 0.5438, 0.4082, 0.5487], ["N", 0.5744, 0.5217, 0.5109], ["Hf", 0.4338, 0.3748, 0.9237], ["N", 0.7444, 0.4255, 0.7537], ["N", 0.9215, 0.0269, 0.8732], ["Hf", 0.2325, 0.0587, 0.5242], ["N", 0.7868, 0.87, 0.7058], ["O", 0.1523, 0.7356, 0.5024], ["O", 0.523, 0.7894, 0.5417], ["O", 0.9294, 0.5822, 0.5021], ["O", 0.8287, 0.2311, 0.9027], ["O", 0.7807, 0.1984, 0.7257], ["O", 0.9423, 0.0613, 0.6829], ["O", 0.1795, 0.9282, 0.5611], ["Hf", 0.6661, 0.8767, 0.7639], ["Hf", 0.7533, 0.8147, 0.6518], ["N", 0.8016, 0.4627, 0.9387], ["O", 0.8907, 0.6537, 0.7324], ["O", 0.7828, 0.8466, 0.868], ["Hf", 0.8149, 0.557, 0.8862], ["Ga", 0.8947, 0.804, 0.7386], ["O", 0.2721, 0.3035, 0.8008], ["N", 0.0198, 0.2303, 0.7584], ["Ga", 0.5821, 0.4234, 0.7444], ["O", 0.7625, 0.4178, 0.8526], ["Hf", 0.8044, 0.3248, 0.5675], ["O", 0.4363, 0.7323, 0.8814], ["N", 0.2655, 0.5462, 0.6406], ["O", 0.9502, 0.8287, 0.5579], ["O", 0.4467, 0.2208, 0.6316], ["O", 0.2842, 0.4645, 0.9334], ["O", 0.8588, 0.4832, 0.5682], ["Hf", 0.0447, 0.6878, 0.9156], ["O", 0.7059, 0.6311, 0.5651], ["N", 0.7638, 0.4437, 0.6579], ["Hf", 0.6983, 0.2628, 0.8638], ["O", 0.8196, 0.8304, 0.7872], ["Hf", 0.4631, 0.7663, 0.5958], ["Ga", 0.8157, 0.4766, 0.8019], ["O", 0.3932, 0.6726, 0.7036], ["Hf", 0.2791, 0.3467, 0.5323], ["Hf", 0.7233, 0.7678, 0.932], ["N", 0.6653, 0.6508, 0.8891], ["Ga", 0.2712, 0.5182, 0.8802], ["N", 0.2523, 0.8478, 0.7159], ["N", 0.1014, 0.6351, 0.9687], ["O", 0.1002, 0.6381, 0.6898], ["O", 0.576, 0.8535, 0.6309], ["O", 0.5705, 0.8427, 0.9395], ["Hf", 0.4537, 0.2098, 0.6958], ["O", 0.9786, 0.5816, 0.8721], ["N", 0.4224, 0.474, 0.8681], ["Ga", 0.9277, 0.1751, 0.8072], ["Ga", 0.3755, 0.5436, 0.6019], ["O", 0.7572, 0.3771, 0.5097], ["Hf", 0.0346, 0.456, 0.5625], ["O", 0.6205, 0.1339, 0.6655], ["O", 0.1599, 0.4261, 0.7452], ["O", 0.1008, 0.9014, 0.8276], ["O", 0.8716, 0.6891, 0.9259], ["O", 0.9919, 0.3471, 0.515], ["O", 0.2007, 0.1122, 0.9718], ["Ga", 0.5921, 0.6714, 0.5243], ["O", 0.7616, 0.9748, 0.6345], ["O", 0.1474, 0.1574, 0.5773], ["O", 0.1682, 0.4619, 0.842], ["N", 0.4607, 0.414, 0.7776], ["Hf", 0.421, 0.327, 0.8282], ["O", 0.1335, 0.7798, 0.6326], ["N", 0.4057, 0.015, 0.5917], ["N", 0.5942, 0.7758, 0.8053], ["Ga", 0.2557, 0.9931, 0.6925], ["Hf", 0.4287, 0.8842, 0.9125], ["Hf", 0.0264, 0.6581, 0.6297], ["O", 0.1812, 0.381, 0.5801], ["O", 0.8001, 0.6151, 0.8256], ["O", 0.7821, 0.9267, 0.947], ["O", 0.6179, 0.0685, 0.5827], ["N", 0.1656, 0.4894, 0.516], ["Hf", 0.652, 0.3033, 0.6443], ["Ga", 0.5618, 0.0568, 0.8461], ["O", 0.4704, 0.9396, 0.8562], ["O", 0.6418, 0.0072, 0.8025], ["Hf", 0.8931, 0.3218, 0.735], ["N", 0.1917, 0.0295, 0.6405], ["N", 0.1031, 0.6668, 0.7858], ["Hf", 0.7669, 0.0597, 0.6891], ["O", 0.1719, 0.2644, 0.6488], ["O", 0.3348, 0.8073, 0.6309], ["O", 0.779, 0.2215, 0.8111], ["O", 0.2781, 0.9574, 0.905], ["Ga", 0.025, 0.957, 0.5579], ["N", 0.6408, 0.3986, 0.5929], ["O", 0.0291, 0.8776, 0.7453], ["O", 0.575, 0.0847, 0.491], ["N", 0.6684, 0.0848, 0.8863], ["Hf", 0.6695, 0.5551, 0.6154], ["N", 0.1677, 0.0969, 0.7203], ["Hf", 0.9913, 0.7336, 0.5148], ["Ga", 0.3259, 0.3829, 0.7539], ["Ga", 0.7036, 0.7304, 0.8388], ["O", 0.6219, 0.131, 0.9806], ["O", 0.9215, 0.8272, 0.4725], ["Ga", 0.8698, 0.3348, 0.9387], ["O", 0.5677, 0.2658, 0.5299], ["N", 0.3174, 0.2914, 0.7106], ["O", 0.6085, 0.5668, 0.7256], ["O", 0.0638, 0.6321, 0.5685], ["O", 0.3316, 0.6591, 0.5647], ["N", 0.9646, 0.4478, 0.7852], ["Ga", 0.517, 0.5953, 0.8901], ["Hf", 0.9931, 0.1673, 0.892], ["O", 0.966, 0.3005, 0.5869], ["O", 0.58, 0.2883, 0.9118], ["O", 0.448, 0.0599, 0.9255], ["N", 0.5114, 0.6148, 0.6157], ["Hf", 0.5252, 0.0159, 0.6331], ["O", 0.1458, 0.1024, 0.8918], ["O", 0.1819, 0.6442, 0.8802], ["Hf", 0.1736, 0.8169, 0.7779], ["O", 0.4056, 0.0474, 0.6796], ["Ga", 0.5425, 0.6767, 0.6981], ["O", 0.8775, 0.7167, 0.6369], ["O", 0.5419, 0.815, 0.7247], ["O", 0.3736, 0.8632, 0.9722], ["Hf", 0.3098, 0.1479, 0.6085], ["Ga", 0.1754, 0.4225, 0.6341], ["N", 0.9596, 0.0633, 0.5908], ["Hf", 0.7727, 0.5385, 0.5186], ["Ga", 0.389, 0.8035, 0.7394], ["Ga", 0.9207, 0.4043, 0.6522], ["N", 0.3454, 0.1854, 0.5477], ["O", 0.7173, 0.6821, 0.4912], ["N", 0.7793, 0.2192, 0.6179], ["Hf", 0.6592, 0.152, 0.7723], ["N", 0.3377, 0.8029, 0.7925], ["O", 0.3597, 0.37, 0.4789], ["O", 0.3978, 0.4256, 0.5654], ["N", 0.9159, 0.0364, 0.7864], ["N", 0.0534, 0.042, 0.5099], ["O", 0.0004, 0.2624, 0.9462], ["Hf", 0.2509, 0.6997, 0.6715], ["O", 0.6663, 0.6803, 0.9785], ["N", 0.014, 0.2533, 0.8434], ["Ga", 0.5813, 0.1362, 0.9281], ["O", 0.9299, 0.4675, 0.7063], ["O", 0.3885, 0.2538, 0.9616], ["O", 0.6637, 0.0236, 0.732], ["N", 0.0301, 0.4851, 0.6275], ["Ga", 0.2075, 0.6257, 0.5376], ["O", 0.3498, 0.2584, 0.8847], ["Ga", 0.093, 0.5948, 0.8349], ["Hf", 0.772, 0.5478, 0.7089], ["Ga", 0.7851, 0.9884, 0.8949], ["Hf", 0.0511, 0.1332, 0.6354], ["Hf", 0.1556, 0.2602, 0.7112], ["Hf", 0.0986, 0.3473, 0.8044], ["Hf", 0.9261, 0.9187, 0.8265], ["Ga", 0.1406, 0.9469, 0.8818], ["O", 0.1806, 0.2212, 0.5003], ["Hf", 0.7893, 0.0832, 0.588], ["O", 0.6801, 0.6664, 0.6677], ["O", 0.5222, 0.1892, 0.7477], ["O", 0.8256, 0.1773, 0.5369], ["O", 0.9765, 0.2793, 0.6795], ["Ga", 0.2188, 0.898, 0.613], ["O", 0.5236, 0.5101, 0.9408], ["Hf", 0.2989, 0.1335, 0.9207]]}, "definitions": "The barrier for holes is the channel's valence edge less the insulator's, and that for electrons is the insulator's conduction edge less the channel's. By our own rule, the glass's valence edge passes over one filled level for every 20 anions, which in oxides usually puts it 0.2 to 0.7 eV under the highest, and with nitrogen can put it further. Its conduction edge passes over up to as many empty levels that are spread over fewer than ten atoms.", "run_times": ["r²SCAN and HSE06 on the channel's crystal in our DFT code (8 atoms): 52 s on 16 vCPUs (AMD EPYC).", "melt, quench and vibrations of the glass with PET-MAD, 6 runs (110 atoms): 937 to 1,235 s each on 4 vCPUs (Intel Xeon).", "r²SCAN relaxation of the glass in our DFT code, 6 runs (110 atoms): 159 to 661 s each on 16 vCPUs (AMD EPYC, Intel Xeon).", "levels of the glass in our DFT code, once with HSE06 and twice with dielectric-dependent PBE0, 6 runs (110 atoms): 504 to 989 s each on 16 vCPUs (AMD EPYC, Intel Xeon).", "melt and quench of the insulator on the channel with PET-MAD, 10 runs (265 atoms): 1,214 to 2,891 s each on 16 vCPUs (AMD EPYC).", "r²SCAN relaxation of the stack in our DFT code, 10 runs (265 atoms): 368 to 1,745 s each on 16 vCPUs (AMD EPYC, Intel Xeon)."]}